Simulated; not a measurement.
{"fragment": "SiH2I", "formula": "SiH2I", "covered_by": "CO*, 9 in the cell, or 7.8 a nm²", "face": "NiSi₂(111)", "about": "Part of a network of reactions for the thermal atomic layer deposition of NiSi2 on itself. The slab was cut from the crystal at rev-vdW-DF2's lattice (a = 5.437 Å), and is 10.9 Å thick, with its lowest 50% of atoms held and Si outermost. In rev-vdW-DF2 it had the lowest surface energy of 18 endings of 9 low-index faces that aren't polar, each in its smallest cell, at chemical potentials midway between those of the film's equilibria with its two neighbouring solids. In rev-vdW-DF2's tests of this slab with Cl, CO and an adatom, a finer k-mesh than the energies' moved an energy of adsorption by up to 0.02 eV (2.5%), a wider cell (where the site was the same) by 0.009 eV (1.1%), and more held layers by 0.01 eV (1.2%), where the percentages are of those energies' mean size.", "method": "Plane-wave PAW DFT in our DFT code. rev-vdW-DF2 made the structures and vibrations, from starts that learned potentials proposed, and r²SCAN+rVV10, optB88-vdW and RPBE are single points on those structures. optB88-vdW is close kin to rev-vdW-DF2, so their agreement shows little. RPBE has no dispersion, so it binds large fragments too weakly, to the slab and to each other. A star marks what is adsorbed. Energies are electronic, with no zero-point energy unless they say so. PET-MAD ran with D3 dispersion. The slab is Ni36Si72, with its lowest 54 atoms held, in a cell of 1.15 nm² by 27.5 Å, with a dipole correction. Its k-mesh is 2×2 shifted for structures and 3×3 shifted for energies, which are extrapolated from a Gaussian smearing of 0.2 eV. Each energy had a search for lower electronic states. rev-vdW-DF2's also tested for a magnet, and the other methods have spin only where it found one. In a bond or a structure the slab's atoms are marked (s) and the layer's (l), and z is from the slab's highest atom under the layer alone. Atoms count as bonded within 1.22 times the sum of their covalent radii plus 0.1 Å, and hollows of different stacking aren't told apart. Wavenumbers are with the slab held still, so by the reduced mass the stretch of a bond to one of its atoms is too low, by up to about half where that atom is much the lighter. The layer is held still too, so the stretch of a heavy atom's bond to one of its light atoms can be several times too low. The layer's copies are spectators, and whatever the equation names is added to them. Every structure has that same count, which stay whole on the slab but are arranged anew, and its energy is taken against the layer alone, as its own search arranged it, which needn't be the lowest way. What is added can squeeze the spectators into the rest of a small cell, which can cost more than on a wide face at this coverage. Only a metal atom that is added, bare or in a complex, may bond to spectators, and not if one of its ligands is their like. Any other bond to one counts as another species, and so as another step. Whether such a layer would form, or last at a process's temperature, isn't tested here.", "the_layer_alone_in_rev-vdW-DF2": {"copies_by_their_bonds": {"C to 1 Si": 5, "C to 1 Ni and 1 Si": 4}}, "known_errors": ["Against 9 binding energies of H, O and small molecules on Ru, Rh and Ir, derived from measurements, the mean absolute error was 0.33 eV (29% of the mean size) in rev-vdW-DF2, 0.49 (43%) in r²SCAN+rVV10, 0.33 (29%) in optB88-vdW and 0.29 (25%) in RPBE. In rev-vdW-DF2, all of them were too strong. RPBE's error is mostly that of NH₃ and two alkanes, which it binds too weakly or not at all. In rev-vdW-DF2, 7 differences between them of over 0.2 eV (0.61 on average) were 25% off, and 100% had the right sign. So rev-vdW-DF2 missed our pass mark (0.2 eV and 25%, with differences under 50% off and 85% right in sign). Trends between faces are barely tested. No measured case had a halogen, a precursor or a large ligand, or was on Mo or a compound.", "That check is of clean faces. Among spectators only two values were checked, water's binding among O on Ru and CO's barrier to burning among O on Rh (with 0.44 of a layer, against the measured 0.5), and the mean absolute error was 0.18 eV (20% of the mean size) in rev-vdW-DF2, 0.33 (37%) in r²SCAN+rVV10, 0.18 (21%) in optB88-vdW and 0.27 (30%) in RPBE. These are too few for a pass.", "A lower arrangement may exist. A fragment that is no step's reactant has seldom had such a start.", "Of 161 random states and tops on covered faces, a search twice as long from another seed found one lower by over 0.1 eV for 29 (18%), by 1.12 eV at most, and only a higher one for 25. It found one for 1 of the 2 that had none.", "In 14 random cases with no spin in the narrower cells, VASP's r²SCAN+rVV10 gave the saddles' heights over their two ends within 0.008 eV of this program's on average (1.0% of their mean size), and 0.04 eV at worst."], "search": "The learned potential PET-MAD relaxed 121 starts, and then 64 changes to the lowest. Some were set aside, as two spectators came within bonding distance (52 starts); it bonded to a spectator (7 starts). Another learned potential relaxed the lowest again. DFT relaxed 3 of the proposed structures.", "reaction": "SiH4(g) + HI(g) → SiH2I* + 1.5 H2(g)", "its_energy_eV": {"covered": {"rev-vdW-DF2": -1.56, "r²SCAN+rVV10": -1.64, "optB88-vdW": -1.67, "RPBE": -0.43, "range": "1.24 eV, 94% of their mean size (0.11 eV without RPBE)", "signs": "agree"}, "clean": {"rev-vdW-DF2": -1.57, "r²SCAN+rVV10": -1.69, "optB88-vdW": -1.63, "RPBE": -0.93}}, "rise_from_the_clean_face_eV": {"rev-vdW-DF2": 0.0, "r²SCAN+rVV10": 0.05, "optB88-vdW": -0.05, "RPBE": 0.5, "range": "0.55 eV, 367% of their mean size (0.10 eV without RPBE)", "signs": "differ"}, "in_rev-vdW-DF2": {"bonded": "Si to 1 Si", "bonded_on_the_clean_face": "Si to 1 Si", "bonds_to_the_slab_Å": {"Si1–Si(s)": [2.33]}, "own_bonds_Å": {"Si1–H2": 1.49, "Si1–H3": 1.49, "Si1–I4": 2.48}, "bader_charge_e": 0.08, "bader_charges_e": {"Si1": 1.76, "H2": -0.61, "H3": -0.61, "I4": -0.46}, "work_function_eV": {"the_layer_alone": 5.31, "with_it": 5.34}, "wavenumbers_cm-1": "25 42 66 106 273 342 427 607 690 883 2150 2175", "to_the_nearest_spectators_Å": ["H3–O(l) 2.80", "H2–O(l) 2.80", "I4–O(l) 3.39"], "structure_Å": "Si1 0.00 0.00 1.99; H2 -1.17 -0.74 2.55; H3 0.04 1.38 2.55; I4 2.04 -1.17 2.79; Si(s) 0.06 -0.03 -0.34; O(l) -0.44 4.08 2.00; O(l) -3.76 -1.64 2.00; O(l) 4.95 -2.86 2.48"}, "doubts": ["Some of these results are doubtful; see the notes after them."], "notes_on_the_results": {"doubts": ["The layer itself may not last. In rev-vdW-DF2 a structure of it in which two copies came within bonding distance lay 0.56 eV lower, and was set aside."]}, "run_times": ["a search for a fragment's layers with the learned potential PET-MAD (144 atoms): 4,482 s on 16 vCPUs (AMD EPYC).", "anneals by molecular dynamics, and relaxations with a learned potential, and not DFT (126 atoms): 130 s on one shared H100.", "relaxations with a learned potential, and not DFT, 2 runs (126 to 130 atoms): 2 s each on one shared H100.", "rev-vdW-DF2 relaxation of a slab in our DFT code, 8 runs (126 to 130 atoms): 113 to 441 s each on 16 vCPUs (AMD EPYC, Intel Xeon).", "rev-vdW-DF2 single point on a slab in our DFT code, with a search for lower electronic states, 3 runs (126 to 130 atoms): 56 to 514 s each on 16 vCPUs (AMD EPYC, Intel Xeon).", "a search for a fragment's poses with the learned potential PET-MAD (112 atoms): 158 s on 16 vCPUs (AMD EPYC).", "a search for a fragment's poses among spectators with the learned potential PET-MAD (130 atoms): 1,473 s on 16 vCPUs (Intel Xeon).", "r²SCAN+rVV10 single point on a slab in our DFT code, with a search for lower electronic states, 2 runs (126 to 130 atoms): 286 to 879 s each on 16 vCPUs (AMD EPYC, Intel Xeon).", "optB88-vdW single point on a slab in our DFT code, with a search for lower electronic states, 2 runs (126 to 130 atoms): 63 to 97 s each on 16 vCPUs (AMD EPYC).", "RPBE single point on a slab in our DFT code, with a search for lower electronic states, 2 runs (126 to 130 atoms): 51 to 78 s each on 16 vCPUs (AMD EPYC).", "rev-vdW-DF2 force constants of an adsorbate by finite differences in our DFT code (130 atoms): 851 s on 16 vCPUs (Intel Xeon)."]}